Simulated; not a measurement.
{"formula": "ScHf2Ge2", "space_group": "P4/mbm", "property": "plasma frequency and Fermi velocity", "method": {"name": "r²SCAN", "program": "The DFT code and BoltzTraP2 26.3.1", "known_error": "In our tests on 28 metals, its plasma frequencies missed the measured ones by 13% in the median and were mostly too high, most of all in the magnets Fe and FeSn, at 1.7 and 2.6 times the measured."}, "notes": ["BoltzTraP2 interpolated the bands from 120 irreducible k-points. The sums over the Fermi surface are at 300 K, without spin–orbit coupling. The plasma frequency is Drude's, unscreened. All electrons are taken to have one mean free path λ, which isn't calculated. Correlations that make electrons heavier are left out.", "These are the figures of the magnetic order that is given, and can change much with that order."], "caution": "The crystal's structure or ground state is in some doubt; see the notes after the results.", "structure": {"cell": {"a": 7.131, "c": 3.742}, "sites": [["Sc", "2a", 0, 0, 0], ["Hf", "4h", 0.1661, 0.6661, 0.5], ["Ge", "4g", 0.3668, 0.8668, 0]], "relaxed_in": "r²SCAN", "starting_structure": "a calculated one from the Alexandria database"}, "values": {"plasma_frequency_eV": 2.55, "rms_fermi_velocity_1e5_m_per_s": 2.91, "resistivity_times_mean_free_path_1e-16_ohm_m2": 23.8, "lowest_plasma_frequency_eV": 2.38, "highest_plasma_frequency_eV": 2.85, "resistivity_times_mean_free_path_along_best_axis_1e-16_ohm_m2": 19.1, "resistivity_times_mean_free_path_along_worst_axis_1e-16_ohm_m2": 27.0, "spin_polarisation_of_current_percent": 37}, "ground_state": {"method": "r²SCAN", "program": "dft", "energy_above_hull_meV_per_atom": 73, "magnetic_order": "ferromagnetic", "kind_of_order_is_decided_in_this_method": false}, "notes_on_the_results": {"notes": ["The plasma frequency is 2.38 eV in the ab plane and 2.85 along c, with a root mean square of 2.55.", "The resistivity times λ is 27.0 × 10⁻¹⁶ Ω m² in the ab plane and 19.1 along c, with a harmonic mean of 23.8.", "The mean plasma frequency is 2.11 eV for the majority spin and 1.43 eV for the minority spin, which add in squares. In these sums the two spins have 0.30 and 0.26 states per eV and atom, with root-mean-square velocities of 3.30 and 2.39 × 10⁵ m/s. With one relaxation time, the current's spin polarisation is 37%, in favour of the majority spin.", "The remaining notes are on the crystal's structure and ground state.", "The magnetic order is undecided, since the lowest states are too close to rank with confidence. DFT often gives a metal weak moments that the real one lacks, so this one's may not be real.", "The moments vanish in a run with spin–orbit coupling, so the magnetic order that is given may exist only without it."]}, "run_times": {"this_property": ["r²SCAN single point with band energies, 3 runs (10 atoms, 448 k-points, spin-polarised): from 17 s (bands at 54 k-points) to 45 s (bands at 320 k-points) on 16 vCPUs (Intel Xeon), summing to 83 s.", "BoltzTraP2, band interpolation and Boltzmann transport, 2 runs (10 atoms, 13 bands): 3 s (54 irreducible k-points) and 3 s (120 irreducible k-points) on 4 vCPUs (AMD EPYC).", "Together these used 23 vCPU-minutes."]}}